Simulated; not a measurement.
{"formula": "AgCd2AlO4", "space_group": "I-42m", "property": "electric field gradients and quadrupole couplings", "method": {"name": "r²SCAN", "program": "dft", "known_error": "In our tests on 74 crystals, 83 quadrupole couplings of various elements lay typically 10% from the measured ones, and within 25% four times in five, though small ones can be far off."}, "notes": ["The gradients are for atoms at rest. Vzz is the tensor's principal value of largest size. A coupling is the size of eQVzz/h, for the isotope's tabulated quadrupole moment Q (Stone, IAEA, INDC(NDS)-0833, 2021).", "The remaining notes are on the crystal's structure and ground state.", "r²SCAN puts Cu's and Ag's filled d levels too high, so such a compound's gap is typically 0.8 to 1.5 eV too narrow, and can close."], "caution": "Some of these results are doubtful; see the notes after them.", "structure": {"cell": {"a": 5.116, "c": 8.756}, "sites": [["Ag", "2a", 0, 0, 0], ["Cd", "4d", 0, 0.5, 0.25], ["Al", "2b", 0, 0, 0.5], ["O", "8i", 0.2011, 0.2011, 0.3854]], "relaxed_in": "r²SCAN", "starting_structure": "a calculated one from the Alexandria database"}, "values": {"sites": {"Ag": {"Vzz_1e21_V_per_m2": 10.3, "asymmetry": 0.0}, "Cd": {"Vzz_1e21_V_per_m2": 3.17, "asymmetry": 0.0}, "Al": {"Vzz_1e21_V_per_m2": 0.088, "asymmetry": 0.0, "Vzz_axis": "along c", "isotope": "27Al", "quadrupole_coupling_size_MHz": 0.311, "highest_NQR_line_MHz": 0.093}, "O": {"Vzz_1e21_V_per_m2": -1.78, "asymmetry": 0.82, "isotope": "17O", "quadrupole_coupling_size_MHz": 1.1, "highest_NQR_line_MHz": 0.301}}}, "ground_state": {"method": "r²SCAN", "program": "dft", "energy_above_hull_meV_per_atom": 93, "magnetic_order": "none"}, "notes_on_the_results": {"notes": ["By Löwdin's projections, Al's p orbital along the axis of Vzz holds 0.47 electrons, and the two across it 0.46 each on average. These counts move charge from anions to cations, so they compare only between sites with like neighbours, and to about 0.03 electron. In our tests an imbalance of under 0.2 electron followed the gradient poorly.", "Where the asymmetry is near 1, Vzz's sign and axis say little."]}, "run_times": {"this_property": ["r²SCAN single point with electric field gradients (8 atoms, 300 k-points): 11 s on 4 vCPUs (Intel Xeon).", "r²SCAN single point (8 atoms, 300 k-points): 7 s on 4 vCPUs (AMD EPYC).", "Together these used 72 vCPU-seconds."]}}